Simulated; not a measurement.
{"formula": "C17H14FNO3", "space_group": "P2_1", "property": "relaxed structure and formation energy", "method": {"name": "r²SCAN+rVV10", "program": "dft", "known_error": "On molecular and organic crystals with hydrogen in our tests, none with a Hubbard U, it put 14 formation energies 0.1 eV per atom below their measured enthalpies, and made volumes 5% too small, on average. Its competing phases and elements may have used any of our builds. Put on one zero, their energies agreed within 0.13 meV per atom in nine of ten, but about one magnetic run in fifty ended in another state."}, "notes": ["The hull is built from a list of measured and predicted phases of these elements, in the same method. Most of those were relaxed by a learned potential and then loosely by DFT, which in a few left the potential's cell as it was.", "The formation energy leaves out zero-point energy, which matters with so much hydrogen.", "The cohesive energy is relative to free atoms, and not to free molecules.", "An organic compound can lie far above the hull and still keep, since its bonds change only over high barriers.", "The groups are judged by their atoms' distances, and leave out bonds to metals.", "A label such as C1 counts that element's sites, in the structure's order.", "The formation energy is relative to graphite, H₂ molecules, O₂ molecules, N₂ molecules and F₂ molecules.", "Our list of phases has no other structure of this formula, so none was compared.", "In a crystal of molecules, the gap in r²SCAN+rVV10 was typically 35 to 45% narrower than by G₀W₀ in our tests."], "caution": "Some of these results are doubtful; see the notes after them.", "structure": {"cell": {"a": 6.475, "b": 10.086, "c": 10.738, "beta": 97.79}, "sites": [["C", "2a", 0.0447, 0, 0.1085], ["C", "2a", 0.0634, 0.917, 0.0074], ["C", "2a", 0.0581, 0.4265, 0.5623], ["C", "2a", 0.114, 0.3766, 0.0712], ["C", "2a", 0.1729, 0.6307, 0.7589], ["C", "2a", 0.1519, 0.542, 0.8688], ["C", "2a", 0.2698, 0.3064, 0.4498], ["C", "2a", 0.3287, 0.0941, 0.7445], ["C", "2a", 0.327, 0.5749, 0.6765], ["C", "2a", 0.3065, 0.6295, 0.3623], ["C", "2a", 0.31, 0.4204, 0.0504], ["C", "2a", 0.3291, 0.5033, 0.9492], ["C", "2a", 0.3785, 0.0074, 0.6526], ["C", "2a", 0.355, 0.7156, 0.2691], ["C", "2a", 0.3964, 0.4276, 0.5023], ["C", "2a", 0.4619, 0.1989, 0.7836], ["C", "2a", 0.4404, 0.5254, 0.4026], ["H", "2a", 0.0217, 0.6486, 0.7037], ["H", "2a", 0.1813, 0.0311, 0.1716], ["H", "2a", 0.2152, 0.8823, 0.99], ["H", "2a", 0.0988, 0.3107, 0.1489], ["H", "2a", 0.187, 0.0792, 0.7864], ["H", "2a", 0.1654, 0.6461, 0.4044], ["H", "2a", 0.2679, 0.2948, 0.3492], ["H", "2a", 0.2761, 0.9251, 0.6229], ["H", "2a", 0.25, 0.7965, 0.2391], ["H", "2a", 0.3214, 0.2148, 0.4978], ["H", "2a", 0.4237, 0.2663, 0.8557], ["H", "2a", 0.447, 0.3894, 0.1128], ["H", "2a", 0.4814, 0.5388, 0.9325], ["H", "2a", 0.4563, 0.8976, 0.4437], ["O", "2a", 0.0583, 0.3323, 0.474], ["O", "2a", 0.0946, 0.9568, 0.3917], ["O", "2a", 0.5073, 0.6109, 0.6887], ["N", "2a", 0.2577, 0.48, 0.5875], ["F", "2a", 0.2556, 0.7532, 0.8017]], "relaxed_in": "r²SCAN+rVV10", "before_relaxation": {"source": "a measured one from the Crystallography Open Database", "space_group": "P2_1", "cell": {"a": 6.575, "b": 10.311, "c": 11.071, "beta": 95.19}, "sites": [["C", "2a", 0.0039, 0, 0.1072], ["C", "2a", 0.0056, 0.9185, 0.0109], ["C", "2a", 0.0615, 0.4498, 0.5646], ["C", "2a", 0.1671, 0.3953, 0.059], ["C", "2a", 0.168, 0.6461, 0.7575], ["C", "2a", 0.1714, 0.5576, 0.8647], ["C", "2a", 0.2641, 0.3446, 0.4442], ["C", "2a", 0.3109, 0.1189, 0.7342], ["C", "2a", 0.3185, 0.5993, 0.6681], ["C", "2a", 0.3233, 0.6553, 0.3621], ["C", "2a", 0.3445, 0.4517, 0.0381], ["C", "2a", 0.3466, 0.5361, 0.937], ["C", "2a", 0.3703, 0.0354, 0.6462], ["C", "2a", 0.387, 0.7376, 0.2729], ["C", "2a", 0.3906, 0.4583, 0.4967], ["C", "2a", 0.4326, 0.2181, 0.7733], ["C", "2a", 0.4469, 0.5536, 0.4033], ["H", "2a", 0.0296, 0.6517, 0.7168], ["H", "2a", 0.125, 0.0167, 0.1548], ["H", "2a", 0.1267, 0.8789, 0.9936], ["H", "2a", 0.1643, 0.3385, 0.124], ["H", "2a", 0.1867, 0.1065, 0.7665], ["H", "2a", 0.1986, 0.6688, 0.3936], ["H", "2a", 0.2607, 0.3446, 0.3564], ["H", "2a", 0.2862, 0.9665, 0.6201], ["H", "2a", 0.3044, 0.8065, 0.2451], ["H", "2a", 0.3232, 0.2634, 0.4744], ["H", "2a", 0.3919, 0.2737, 0.8326], ["H", "2a", 0.4628, 0.4359, 0.0885], ["H", "2a", 0.4673, 0.5765, 0.9203], ["H", "2a", 0.4851, 0.9257, 0.4578], ["O", "2a", 0.0647, 0.359, 0.4803], ["O", "2a", 0.0857, 0.9751, 0.3845], ["O", "2a", 0.4916, 0.6371, 0.6746], ["N", "2a", 0.2512, 0.5089, 0.5814], ["F", "2a", 0.237, 0.7682, 0.7949]]}}, "values": {"formation_energy_eV_per_atom": -0.228, "energy_above_hull_meV_per_atom": 235, "cohesive_energy_eV_per_atom": 5.17, "band_gap_eV": 4.21, "gap_is_direct": true, "least_direct_gap_eV": 4.21, "density_g_per_cm3": 1.43, "volume_Å3_per_atom": 9.65, "magnetic_order": "none", "covalent_groups_of_non_metals_per_formula_unit": {"C17H14FNO3": 1}, "dimensions_of_bonding": 0, "is_polar": true, "nearest_neighbours_Å": {"C–H": 1.08, "C–O": 1.2, "C–N": 1.38, "C–C": 1.39, "C–F": 1.4}, "neighbours": {"C1, C2, C4, C8, C10, C11, C12, C13, C14 and C16": "1 H at 1.08 to 1.09 Å and 2 C at 1.39 to 1.40 Å (C–C–C 120 to 121°)", "C3": "2 O at 1.20 and 1.34 Å and 1 N at 1.39 Å", "C5": "1 H at 1.09 Å, 1 F at 1.40 Å and 2 C at 1.50 and 1.53 Å", "C6 and C17": "3 C at 1.39 to 1.51 Å", "C7": "2 H at 1.09 Å (110° apart), 1 O at 1.45 Å and 1 C at 1.54 Å (O–C–C 105°)", "C9": "1 O at 1.21 Å, 1 N at 1.38 Å and 1 C at 1.53 Å", "C15": "1 H at 1.09 Å, 1 N at 1.47 Å and 2 C at 1.51 and 1.54 Å", "H1, H2, H3, H4, H5, H6, H7, H8, H9, H10, H11, H12, H13 and H14": "1 C at 1.08 to 1.09 Å", "O1": "2 C at 1.34 and 1.45 Å (110° apart)", "O2 and O3": "1 C at 1.20 to 1.21 Å", "N": "3 C (1 at 1.38, 1 at 1.39 and 1 at 1.47 Å)", "F": "1 C at 1.40 Å"}, "lowest_mixture_of_other_formulas": [{"formula": "C", "share_of_atoms": 0.444}, {"formula": "H2O", "space_group": "R-3", "share_of_atoms": 0.25, "formation_energy_eV_per_atom": -1.067, "structure_is_from": "the Materials Project"}, {"formula": "NH4F", "space_group": "P-43m", "share_of_atoms": 0.167, "formation_energy_eV_per_atom": -0.962, "structure_is_from": "our own calculations"}, {"formula": "CH4", "space_group": "I-43m", "share_of_atoms": 0.139, "formation_energy_eV_per_atom": -0.258, "structure_is_from": "the Materials Project"}], "energy_above_that_mixture_meV_per_atom": 235}, "measured": ["Measured at an unlisted temperature: a = 6.575 Å, b = 10.311 Å, c = 11.071 Å and β = 95.19° (Xu et al., Organic letters, 2015; COD 1518582). The relaxed volume is 7.0% smaller. In the measured cell, the relaxed fractional coordinates put the farthest atom 0.65 Å from its measured place."], "notes_on_the_results": {"notes": ["DFT reaches this structure both by itself and after a learned potential has taken the relaxation's first steps. No distortion of lower symmetry was looked for, except any that an order of spins or orbitals brings, so the crystal may be unstable against one.", "The crystal's relaxation moved far from the starting structure.", "Its volume ends 7% smaller than in the measured structure from which it began. The calculation leaves out thermal and zero-point expansion.", "The strongest bonds, judged by their lengths, form separate C₁₇H₁₄O₃NF groups, and the shortest contact between those is H–H at 2.28 Å. Between atoms other than H it is C–O at 2.96 Å.", "The NH₄F in the mixture lies 11 meV per atom below a measured form, which is in space group P6_3mc (COD 2107259).", "No moments survive from a start with parallel spins.", "The band gap is direct, at the zone-boundary point k = (0.5, 0, 0). The valence bands are as high at a point near k = (0.38, 0, −0.12), to within 0.01 eV. Here k is in the reciprocal axes of the conventional cell."]}, "run_times": {"relaxation_and_ground_state": ["The learned potential PET-MAD, first guess at the structure, which DFT may not use (72 atoms): 31 s on 4 vCPUs (Intel Xeon).", "r²SCAN+rVV10 single point, 2 runs (72 atoms, 16 k-points, spin-polarised): 25 to 34 s each on 16 vCPUs (Intel Xeon).", "r²SCAN+rVV10 relaxation, 3 runs (72 atoms): from 51 s (60 k-points, 2 steps) to 95 s (16 k-points, 17 steps) on 16 vCPUs (Intel Xeon), summing to 3.8 min.", "r²SCAN+rVV10 single point with band energies, 2 runs (72 atoms, 16 k-points): 32 s (bands at 19 k-points) and 43 s (bands at 58 k-points) on 16 vCPUs (Intel Xeon).", "Together these used 99 vCPU-minutes."]}}